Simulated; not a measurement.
{"molecule": "allyl", "what": "The cross section and rate for the ionisation of allyl radical by electrons, with its polarisability, in the gas", "formula": "C3H5", "smiles": "[CH2]C=C", "about": "Each species is calculated as one molecule in vacuum, in its lowest form found. Molecules are chosen to fill series, and some have never been made.", "series": ["The ions of hydrocarbon radicals, in the gas"], "method": {"structure": "The lowest form found of the neutral, a doublet, from starts that the learned potential OrbMol-v2 proposed. It was relaxed in ωB97X-D3(BJ), in PySCF.", "cross_section": "The binary-encounter-Bethe (BEB) model of Kim and Rudd (Phys. Rev. A 50, 3954), a formula with no fitted constant, on the binding and kinetic energies of Hartree–Fock orbitals from PySCF 2.15.1. Those are in def2-TZVP. The level with the largest share (100%) of the orbital that ωB97X-D3(BJ)'s ion lacks is moved to ωB97M-V's vertical ionisation energy, as is any that lies above that, and the others keep Hartree–Fock's energies, which are often too deep. The rates depend strongly on those levels, so they're rougher than the peak. It's the total over all the ions that a collision gives, but leaves out excitation followed by autoionisation. Orbitals of like energies are listed together.", "on_G₀W₀'s_levels": "The same sum, on ωB97X-D3(BJ)'s orbitals in that basis, with their binding energies from PySCF's G₀W₀ (density-fitted, by analytic continuation), and with no level moved. Each estimates a band of the photoelectron spectrum, without spin–orbit coupling, though beyond about 20 eV a real band often breaks up into satellites. Levels that DFT puts deeper than 40 eV only keep DFT's energies, and are marked so. A level's make-up is Löwdin's, in the free atoms' orbitals. Each spin has levels of its own, which only roughly stand for the ion's multiplets.", "dipole_and_polarisability": "ωB97M-V without its VV10 term, in PySCF, with all electrons in x2c-TZVPPall and diffuse functions. The polarisability is the electronic part alone, from the dipole in small static fields."}, "checks_against_measurements": ["On 13 measured peak cross sections of main-group molecules (etchants, CO2 and halides of Si, Ga, Ge and Sn), BEB on Hartree–Fock's levels is off by a mean of 1.54 Å² (20.6%), and it misses the limits that were set beforehand (20% in values, 50% in their differences, and 85% of those with the right sign). Its mean signed error is -9.8%, and its largest is 3.71 Å². Its differences between related molecules are 38% off, and 10 of the 11 that are clearly not zero have the right sign. On those 13, BEB on G₀W₀'s levels is off by 22.7%, and misses the limits too. On 7 more (alcohols, oxides of nitrogen and C2H2), which are too few to judge, the two are off by 12.5% and 20.6%, or 16.1% and 19.5% with a rough value for SiMe4.", "The rates, and the cross sections away from the peak, aren't checked.", "On 240 measured photoelectron bands up to 20 eV, of 50 small closed-shell molecules with no metal (matched in order), G₀W₀ is off by a mean of 0.24 eV (1.6%) and at most 1.0 eV, which passes the limit of 3% that was set beforehand. On 58 measured first bands of closed shells, many with heavy atoms, G₀W₀ is off by a mean of 0.15 eV (1.3%) and at most 0.5 eV, which passes the limit of 3% that was set beforehand. Radicals' aren't checked.", "On 16 measured polarisabilities (of hydrides, halides, three metallocenes and OsO4), ωB97M-V is off by a mean of 0.31 Å³ (3.6%), which passes the limit of 6% that was set beforehand, as do its trends. It had no case like this one, so this counts as unchecked."], "vertical_ionisation_energy_eV": {"ωB97M-V": 8.0, "PBE0-D3(BJ)": 8.17, "r²SCAN-D4": 8.28, "B2GP-PLYP-D3(BJ)": 7.96, "CCSD(T)": 8.08}, "Hartree–Fock_orbitals_[binding_eV,kinetic_eV,electrons]": [[9.1, 31.7, 1, "moved to the ionisation energy"], [11.0, 26.6, 1], [12.6, 26.8, 1], [13.8, 30.7, 2], [14.6, 32.7, 2], [16.3, 32.3, 2], [17.7, 27.1, 2], [20.5, 32.5, 2], [23.8, 37.9, 1], [25.7, 39.5, 1], [29.1, 40.3, 2], [305.4, 435.9, 6]], "BEB_cross_section_Å²": {"10 eV": 0.23, "12 eV": 0.505, "15 eV": 1.13, "20 eV": 2.62, "30 eV": 4.99, "50 eV": 6.99, "70 eV": 7.4, "100 eV": 7.19, "200 eV": 5.67, "500 eV": 3.3, "1000 eV": 2.0}, "its_peak": {"eV": 74, "Å²": 7.4}, "BEB_rate_coefficient_for_Maxwellian_electrons_m³_per_s": {"kT = 2 eV": {"value": 2.9e-16, "with_the_methods'_highest_and_lowest_ionisation_energies": [2.5e-16, 3e-16]}, "kT = 3 eV": {"value": 1.8e-15, "with_the_methods'_highest_and_lowest_ionisation_energies": [1.7e-15, 1.8e-15]}, "kT = 5 eV": {"value": 1e-14, "with_the_methods'_highest_and_lowest_ionisation_energies": [9.9e-15, 1e-14]}, "kT = 10 eV": {"value": 5.1e-14, "with_the_methods'_highest_and_lowest_ionisation_energies": [5e-14, 5.1e-14]}}, "on_G₀W₀'s_levels": {"G₀W₀_levels_[binding_eV,kinetic_eV,electrons,make-up]": [[8.1, 32.3, 1, "99% C 2p"], [10.7, 26.9, 1, "97% C 2p"], [11.8, 27.4, 1, "96% C 2p"], [13.2, 31.3, 2, "54% C 2p, 44% H 1s"], [13.8, 33.7, 2, "66% C 2p, 32% H 1s"], [15.2, 32.5, 2, "70% C 2p, 24% H 1s"], [16.5, 27.9, 2, "64% C 2p, 28% H 1s"], [18.8, 33.3, 2, "38% C 2p, 34% H 1s"], [21.6, 39.1, 1, "47% C 2s, 26% C 2p"], [22.4, 40.0, 1, "49% C 2s, 25% C 2p"], [25.2, 41.0, 2, "70% C 2s"], [279.6, 435.4, 6, "99% C 1s", "DFT's"]], "BEB_cross_section_Å²": {"10 eV": 0.203, "12 eV": 0.5, "15 eV": 1.27, "20 eV": 3.0, "30 eV": 5.62, "50 eV": 7.7, "70 eV": 8.09, "100 eV": 7.81, "200 eV": 6.11, "500 eV": 3.55, "1000 eV": 2.14}, "its_peak": {"eV": 72, "Å²": 8.09}, "BEB_rate_coefficient_for_Maxwellian_electrons_m³_per_s": {"kT = 2 eV": 2.9e-16, "kT = 3 eV": 1.9e-15, "kT = 5 eV": 1.1e-14, "kT = 10 eV": 5.7e-14}, "agreement": "Its first level, at 8.14 eV, is 2% above ωB97M-V's vertical ionisation energy. Its peak is 9% above that on Hartree–Fock's levels, and its rate at kT = 3 eV is 7% above theirs."}, "in_ωB97M-V": {"dipole_moment_D": 0.05, "mean_polarisability_Å³": 6.31}, "atoms_in_ωB97X-D3(BJ)_Å": "C 0.000 0.000 0.000; C 1.045 -0.880 0.199; C 2.379 -0.522 0.183; H -1.031 -0.332 0.022; H 0.188 1.052 -0.185; H 0.802 -1.925 0.381; H 3.162 -1.251 0.346; H 2.675 0.507 0.006", "run_times": ["ωB97X-D3(BJ) relaxations of a neutral species, with its vibrations, and its single points in four functionals and with spin–orbit coupling, and its ions at that structure, its Hartree–Fock orbitals and its dipole in small fields, in PySCF (8 atoms): 275 s on 4 vCPUs (AMD EPYC).", "ωB97X-D3(BJ) single points of a neutral and its cation, with the neutral's Hartree–Fock orbitals and G0W0 levels, in PySCF (8 atoms): 15 s on 4 vCPUs (AMD EPYC)."]}